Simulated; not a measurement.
{"formula": "La2Pd3Si", "space_group": "Fmmm", "property": "Bader charges", "method": {"name": "r²SCAN, with Bader's analysis of the density", "program": "our DFT code", "known_error": "In our tests on over 100 crystals, our DFT code's and VASP's mean charges of an element differed by 0.01 e in the median, and by about 0.3 e at most, in perchlorates, where our DFT code's match a calculation with all the electrons."}, "notes": ["A Bader charge is not an oxidation state: in a salt it's usually smaller, and in an alloy it also counts how the atoms share the space.", "Our own script averages the atoms' charges, and gives any maximum of the density on a bond between two like atoms of a non-metal or metalloid to those atoms.", "Electrons between the atoms, as in an electride, count as an atom's unless the density has a maximum there."], "values": {"mean_charges_e": {"La": 1.6, "Pd": -1.02, "Si": -0.14}, "mean_basin_volumes_Å3": {"La": 22.0, "Pd": 24.1, "Si": 19.2}}, "structure": {"cell": {"a": 8.093, "b": 8.736, "c": 15.317}, "sites": [["La", "8f", 0.25, 0.25, 0.25], ["La", "8g", 0.2491, 0, 0], ["Pd", "8i", 0, 0, 0.1774], ["Pd", "16m", 0, 0.2347, 0.4125], ["Si", "8i", 0, 0, 0.3336]], "relaxed_in": "r²SCAN", "starting_structure": "a calculated one from the Alexandria database"}, "ground_state": {"method": "r²SCAN", "program": "our DFT code", "energy_above_hull_meV_per_atom": 58, "magnetic_order": "none"}, "notes_on_the_results": {"notes": ["The remaining notes are on the crystal's structure and ground state.", "Another structure of this formula, one from Alexandria in space group Pmm2, lies 16 meV per atom below the crystal."]}, "run_times": {"this_property": ["Our DFT code, r²SCAN single point with Bader charges (12 atoms, 360 k-points): 24 s on 16 vCPUs (Intel Xeon)."]}}